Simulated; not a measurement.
{"formula": "CaCuAu", "space_group": "C2/m", "property": "optical response and colour of a metal", "method": {"name": "r²SCAN", "program": "dft", "known_error": "In our tests on 21 metals, its reflectance near 633 nm missed the measured one by 4 percentage points in the median, but by 19 to 28 in copper, TiN and AuAl₂, and in an earlier test by 38 in VN."}, "notes": ["The spectrum is that of independent particles, without local fields or spin–orbit coupling. The free electrons' damping isn't calculated, but taken as 0.1 eV. The transitions between bands are smeared by 0.1 eV, and their lifetimes, which would smooth peaks and dips, are left out.", "A reflectance is a flat surface's at normal incidence, and the colour is that of its mirror reflection in daylight. They and ε are means over polarisations. The film is free-standing and has that mean ε, and the sunlight is AM1.5G. The sphere is far smaller than the wavelength, and a value for a range is a mean over photon energy. The dip is the lowest clear local minimum from 390 to 750 nm, and its place is only rough.", "r²SCAN puts the filled d bands of Cu and Au too high, so any transitions from them begin too low, in a true metal by some tenths of an eV.", "The lowest plasmon is taken as the first energy at which ε₁ rises through zero with an ε₂ under 2, or under 5 if that zero is sharp. The strongest peak of energy loss can lie far higher. Over 8 eV ε₁ often grazes zero, so the plasmon can be many eV wide, and another zero could have counted. Its energy hasn't been tested against measurement."], "structure": {"cell": {"a": 10.467, "b": 4.427, "c": 7.064, "beta": 132.42}, "sites": [["Ca", "4i", 0.0471, 0, 0.2939], ["Cu", "4i", 0.3513, 0, 0.2963], ["Au", "4i", 0.3226, 0, 0.877]], "relaxed_in": "r²SCAN", "starting_structure": "a calculated one from the Alexandria database"}, "values": {"unscreened_plasma_energy_of_free_electrons_eV": 4.94, "least_unscreened_plasma_energy_over_polarisations_eV": 4.43, "polarisation_of_plasmon_and_onset": "in the direction in which the crystal conducts best", "lowest_plasmon_eV": 8.42, "interband_onset_eV": null, "reflectance_percent": {"450 nm": 53, "550 nm": 63, "633 nm": 59, "650 nm": 58}, "permittivity_at_633_nm": {"ε1": -4.7, "ε2": 18}, "dip_in_reflectance": {"wavelength_nm": 740, "reflectance_percent": 51}, "interband_ε2": {"0.5 eV": 65, "0.75 eV": 36, "1 eV": 20, "1.25 eV": 14, "1.5 eV": 14, "2 eV": 18, "3 eV": 7.3, "5 eV": 4.3}, "plasmonic_quality_−ε1/ε2_at_633_nm": 0.25, "colour_CIELAB": {"L*": 83, "a*": -5, "b*": 7, "C*": 9}, "sunlight_absorbed_by_an_opaque_piece_percent": 37, "daylight_through_a_10_nm_film_percent": 29, "width_of_hyperbolic_range_eV": 0.0, "absorption_of_a_small_sphere_in_water_um2_per_um3": {"400 to 700 nm": 25, "700 to 1350 nm": 7.7}, "mean_interband_ε2_from_800_to_2500_nm": 27}, "ground_state": {"method": "r²SCAN", "program": "dft", "energy_above_hull_meV_per_atom": 73, "magnetic_order": "none"}, "notes_on_the_results": {"notes": ["The free electrons' plasma energy is 4.94 eV (5.4 along b, 4.9 perpendicular to the bc plane and 4.4 along c). The plasmon is given for light polarised in the direction in which the crystal conducts best. With the transitions between bands, the lowest plasmon lies at 8.42 eV, where that polarisation's ε₁ rises through zero and ε₂, with the free electrons' part, is 1.6.", "Up to 8 eV, the mean ε₂ of the transitions between bands has a local peak of 18 at 1.9 eV. For light polarised in the direction in which the crystal conducts best, the ε₂ of the transitions between bands is already over 1 at 0.3 eV, the lowest energy that is looked at, so no onset is given. A clear window, in which it stays under 1 just above the plasmon, is looked for only where the plasmon lies under 5 eV.", "At 633 nm, by axis, ε is −11 + 19i nearly perpendicular to the bc plane, −8.7 + 17i along b and 5.7 + 19i at 6° from c. Depending on the polarisation, the reflectance runs from 49 to 66%, a contrast of 17 points.", "The absorption of a small sphere of it in water has no strong, clear peak between 0.5 and 5 eV, but rises to 87 μm² per μm³ by 5 eV. The sphere's plasmon needs ε₁ near −3.5 and a small ε₂.", "From 4.55 eV to 5.88 eV, ε₁ is negative for one polarisation and positive for another, and that is the widest of several such stretches. But to count as hyperbolic it has to be larger in size than ε₂ in both, and no such range is 0.05 eV wide. Within that stretch it comes nearest at 5.28 eV, where ε is −2.4 + 4.1i along a and 0.68 + 4.3i perpendicular to the ab plane."]}, "run_times": {"this_property": ["r²SCAN single point with independent-particle optics (6 atoms, 540 k-points, 270-point k-mesh for the optics, 95 bands, k·p interpolation between the k-points): 96 s on 4 vCPUs (AMD EPYC)."]}}